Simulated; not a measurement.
{"series": "A metal's adatom takes a ligand from the terrace and desorbs (the metal and its face: Mo on Mo(110); the element that it takes: Cl; the atoms of that element that it already has: 3; the atoms of that element on the cell's terrace: 4)", "what_changes": "its other ligands, which are O atoms", "about": "These values are gathered from the members' own records, and the series may have further members that aren't given here. A pair of members is compared in the methods that have both. The methods disagree on it if two put it in opposite orders, each by more than any stated margin, and it's otherwise too close to tell if one is within that margin. Signs are counted likewise. A percentage is null where the mean size is within the margin. Agreement between methods doesn't show that they're right.", "quantities": [{"quantity": "the reaction energy of the ligand's uptake, to the lowest adsorbed product found, in eV", "methods_and_checks": ["Plane-wave PAW DFT on slabs in the DFT code, with no zero-point terms. A learned potential proposed the structures, r²SCAN+rVV10 converged them, and any other method is a single point on those. This sort of step hasn't been checked against measurements. In a related check of 14 measured bonds of H, O, Cl and I atoms to metals, r²SCAN+rVV10 overbound by a mean 12% (28% in the four with a halogen), where RPBE erred by 5%. RPBE has no dispersion term, so can put a state that dispersion binds, as it does a large adsorbed molecule, far too high. The methods' agreement is therefore also counted without it."], "members": [{"member": "0", "note": "Its own record lists a doubt. One of its adsorbed product's ligands still sits in a hollow of the terrace.", "r²SCAN+rVV10": 0.03, "rev-vdW-DF2": -0.07, "RPBE": 0.01}, {"member": "1", "note": "Its own record lists a doubt. It counts from a form of the surface 0.28 eV below the prepared one. One of its adsorbed product's ligands still sits in a hollow of the terrace.", "r²SCAN+rVV10": 0.83, "rev-vdW-DF2": 0.79, "RPBE": 0.71}], "agreement": {"margin": 0.03, "all methods but RPBE": {"on_each_member's_sign": {"agree": 1, "disagree": 0, "too_close_to_tell": 1}, "on_each_pair's_order": {"agree": 1, "disagree": 0}}, "all methods": {"on_each_member's_sign": {"agree": 1, "disagree": 0, "too_close_to_tell": 1}, "on_each_pair's_order": {"agree": 1, "disagree": 0}}, "rev-vdW-DF2 against r²SCAN+rVV10": {"on_each_member's_sign": {"agree": 1, "disagree": 0, "too_close_to_tell": 1}, "on_each_pair's_order": {"agree": 1, "disagree": 0}, "mean_difference": -0.07, "mean_absolute_difference_as_percent_of_the_mean_size": 16.3, "mean_absolute_difference_in_changes_between_members_as_percent_of_their_mean_size": 7.5}, "RPBE against r²SCAN+rVV10": {"on_each_member's_sign": {"agree": 1, "disagree": 0, "too_close_to_tell": 1}, "on_each_pair's_order": {"agree": 1, "disagree": 0}, "mean_difference": -0.07, "mean_absolute_difference_as_percent_of_the_mean_size": 16.3, "mean_absolute_difference_in_changes_between_members_as_percent_of_their_mean_size": 12.5}}}, {"quantity": "the desorption energy of the lowest adsorbed product found, in eV", "methods_and_checks": ["Plane-wave PAW DFT on slabs in the DFT code, with no zero-point terms. A learned potential proposed the structures, r²SCAN+rVV10 converged them, and any other method is a single point on those. This sort of step hasn't been checked against measurements. In a related check of 14 measured bonds of H, O, Cl and I atoms to metals, r²SCAN+rVV10 overbound by a mean 12% (28% in the four with a halogen), where RPBE erred by 5%. RPBE has no dispersion term, so can put a state that dispersion binds, as it does a large adsorbed molecule, far too high. The methods' agreement is therefore also counted without it."], "members": [{"member": "0", "note": "Its own record lists a doubt. One of its adsorbed product's ligands still sits in a hollow of the terrace.", "r²SCAN+rVV10": 5.89, "rev-vdW-DF2": 5.72, "RPBE": 3.46}, {"member": "1", "note": "Its own record lists a doubt. One of its adsorbed product's ligands still sits in a hollow of the terrace.", "r²SCAN+rVV10": 6.8, "rev-vdW-DF2": 6.03, "RPBE": 3.69}], "agreement": {"margin": 0.03, "all methods but RPBE": {"on_each_member's_sign": {"agree": 2, "disagree": 0}, "on_each_pair's_order": {"agree": 1, "disagree": 0}}, "all methods": {"on_each_member's_sign": {"agree": 2, "disagree": 0}, "on_each_pair's_order": {"agree": 1, "disagree": 0}}, "rev-vdW-DF2 against r²SCAN+rVV10": {"on_each_member's_sign": {"agree": 2, "disagree": 0}, "on_each_pair's_order": {"agree": 1, "disagree": 0}, "mean_difference": -0.47, "mean_absolute_difference_as_percent_of_the_mean_size": 7.4, "mean_absolute_difference_in_changes_between_members_as_percent_of_their_mean_size": 65.9}, "RPBE against r²SCAN+rVV10": {"on_each_member's_sign": {"agree": 2, "disagree": 0}, "on_each_pair's_order": {"agree": 1, "disagree": 0}, "mean_difference": -2.77, "mean_absolute_difference_as_percent_of_the_mean_size": 43.7, "mean_absolute_difference_in_changes_between_members_as_percent_of_their_mean_size": 74.7}}}, {"quantity": "the reaction energy, to the product in the gas, in eV", "methods_and_checks": ["Plane-wave PAW DFT on slabs in the DFT code, with no zero-point terms. A learned potential proposed the structures, r²SCAN+rVV10 converged them, and any other method is a single point on those. This sort of step hasn't been checked against measurements. In a related check of 14 measured bonds of H, O, Cl and I atoms to metals, r²SCAN+rVV10 overbound by a mean 12% (28% in the four with a halogen), where RPBE erred by 5%. RPBE has no dispersion term, so can put a state that dispersion binds, as it does a large adsorbed molecule, far too high. The methods' agreement is therefore also counted without it."], "members": [{"member": "0", "note": "Its own record lists a doubt. One of its adsorbed product's ligands still sits in a hollow of the terrace.", "r²SCAN+rVV10": 5.92, "rev-vdW-DF2": 5.65, "RPBE": 3.48}, {"member": "1", "note": "Its own record lists a doubt. It counts from a form of the surface 0.28 eV below the prepared one. One of its adsorbed product's ligands still sits in a hollow of the terrace.", "r²SCAN+rVV10": 7.63, "rev-vdW-DF2": 6.82, "RPBE": 4.39}], "agreement": {"margin": 0.03, "all methods but RPBE": {"on_each_member's_sign": {"agree": 2, "disagree": 0}, "on_each_pair's_order": {"agree": 1, "disagree": 0}}, "all methods": {"on_each_member's_sign": {"agree": 2, "disagree": 0}, "on_each_pair's_order": {"agree": 1, "disagree": 0}}, "rev-vdW-DF2 against r²SCAN+rVV10": {"on_each_member's_sign": {"agree": 2, "disagree": 0}, "on_each_pair's_order": {"agree": 1, "disagree": 0}, "mean_difference": -0.54, "mean_absolute_difference_as_percent_of_the_mean_size": 8.0, "mean_absolute_difference_in_changes_between_members_as_percent_of_their_mean_size": 31.6}, "RPBE against r²SCAN+rVV10": {"on_each_member's_sign": {"agree": 2, "disagree": 0}, "on_each_pair's_order": {"agree": 1, "disagree": 0}, "mean_difference": -2.84, "mean_absolute_difference_as_percent_of_the_mean_size": 41.9, "mean_absolute_difference_in_changes_between_members_as_percent_of_their_mean_size": 46.8}}}]}